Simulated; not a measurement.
{"material": "5 layers of MoS₂, stacked as AbA BaB AbA BaB AbA", "series": ["5 layers of MoS₂: the stacking changes"], "method": "Plane-wave PAW DFT in VASP, with static nuclei and a dipole correction, for a free-standing stack. It's relaxed in r²SCAN+rVV10 at 380 eV and 12×12 k-points, and again in each of rev-vdW-DF2, optB86b-vdW and LDA, on that method's own lattice. The lattice is the lone layer's. HSE06-D3(BJ) gives single points on the r²SCAN+rVV10 structures, at 350 eV and 6×6 k-points. Levels are generalised Kohn–Sham ones, on the mesh and the lines of symmetry, or for HSE06 on its mesh and at the main method's edges and valleys. Spin–orbit coupling is left out unless it's named, and starts with spin were tried in r²SCAN+rVV10. Each layer's type of structure is assumed, and it may never have been made in that form. The stacking is chosen, and keeps its threefold symmetry. It needn't be the lowest. The FFT grids are set by hand, so that compared runs share them, and VASP warns wherever one is under its accurate size.", "definitions": "A stacking's letters are its planes' sites from the bottom, with capitals for the anions and a space between layers. Two layers are parallel if the sites run the same way from the first plane of each to its second. The binding energy is against the layers alone on the same lattice, per area of one interface, and a spacing is between the facing planes of atoms. The potential's step is the electrostatic potential in the vacuum above less that below, and so is positive where the dipole points up. An electron's vacuum level is that much higher below than above. The polarisation is the dipole per area, which is ε₀ times the step. The moved electrons are those that cross the middle of a gap as the layers are put together.", "known_errors": ["Against measurements, r²SCAN+rVV10's mean absolute error, as a share of their mean, is 16% for the steps of BN's and four dichalcogenides' parallel stacks of 2 to 6 layers (chiefly Wang et al., arXiv:2108.07659, and Cao et al., arXiv:2407.20303; 14 values, mostly too low; 18% in changes between like cases, with 13 of 16 the right way; mark met); 0.3% for hexagonal layers' lattice constants, against their bulk crystals' (11 values, mostly too high; 2.2% in changes between like cases, with 53 of 53 the right way; mark met); 1.6% for the distances between layers' middles, against their bulk crystals' (13 values, mostly too high; 3.4% in changes between like cases, with 67 of 67 the right way; mark met). The marks are our own, and were set beforehand.", "r²SCAN+rVV10's steps are 10% off measured ones in bilayers and 20% in thicker stacks, for BN and dichalcogenides. It puts MoS₂'s above those of WS₂, MoSe₂ and WSe₂, where the one study of all four puts it lowest.", "The LDA has no long-range dispersion. Its binding energies in an early sample of bilayers differ from r²SCAN+rVV10's by 34% (144 cases, mostly below, and 50% at worst).", "Band edges and gaps weren't checked against measurements. These methods' gaps, HSE06's included, are usually under a free layer's quasiparticle gap."], "layers": [{"layer": "MoS₂", "structure": "trigonal prismatic (H)", "r²SCAN+rVV10": {"own_lattice_constant_A": 3.171, "strain_percent": 0.0, "size_of_its_own_step_V": 0.0}}], "each_layer_against_the_one_below": ["antiparallel", "antiparallel", "antiparallel", "antiparallel"], "lattice_constant_A": {"r²SCAN+rVV10": 3.171, "rev-vdW-DF2": 3.163, "optB86b-vdW": 3.161, "LDA": 3.12}, "binding_energy_meV_per_A2": {"r²SCAN+rVV10": 22.36, "LDA": 12.86}, "spacings_from_the_bottom_A": {"r²SCAN+rVV10": [3.115, 3.107, 3.107, 3.115], "rev-vdW-DF2": [3.043, 3.042, 3.042, 3.043], "optB86b-vdW": [3.058, 3.057, 3.057, 3.058], "LDA": [2.924, 2.931, 2.931, 2.924]}, "potential's_step_mV": {"r²SCAN+rVV10": 0.0, "rev-vdW-DF2": 0.0, "optB86b-vdW": 0.0, "LDA": 0.0, "HSE06-D3(BJ)": 0.0}, "methods_agree_on_its_sign": "too small to tell", "polarisation_pC_per_m": {"r²SCAN+rVV10": 0.0, "rev-vdW-DF2": 0.0, "optB86b-vdW": 0.0, "LDA": 0.0, "HSE06-D3(BJ)": 0.0}, "rise_of_the_mean_potential_at_the_atoms_from_each_layer_to_the_next_mV": {"r²SCAN+rVV10": [7.5, 0.2, -0.2, -7.5], "rev-vdW-DF2": [8.6, 0.1, -0.1, -8.6], "rev-vdW-DF2 with spin–orbit coupling": [8.6, 0.1, -0.1, -8.6], "optB86b-vdW": [7.6, 0.0, 0.0, -7.6], "LDA": [12.9, -0.2, 0.2, -12.9], "HSE06": [6.5, 0.1, -0.1, -6.5]}, "electrons_moved_up_across_each_gap_1e12_per_cm2": {"r²SCAN+rVV10": [-0.07, 0.0, 0.0, 0.07]}, "gap_eV": {"r²SCAN+rVV10": 1.106, "rev-vdW-DF2": 0.941, "rev-vdW-DF2 with spin–orbit coupling": 0.934, "optB86b-vdW": 0.972, "LDA": 0.811, "HSE06": 1.555}, "valence_and_conduction_edges_against_the_vacuum_above_eV": {"r²SCAN+rVV10": [-5.535, -4.429], "rev-vdW-DF2": [-5.553, -4.613], "rev-vdW-DF2 with spin–orbit coupling": [-5.55, -4.616], "optB86b-vdW": [-5.523, -4.552], "LDA": [-5.455, -4.645], "HSE06": [-5.774, -4.219]}, "their_places": {"r²SCAN+rVV10": ["Γ, with 6%, 26%, 38%, 26% and 6% on the layers from the bottom", "0.53 of the way from Γ to K, with 8%, 25%, 34%, 25% and 8% on the layers from the bottom"], "rev-vdW-DF2 with spin–orbit coupling": ["Γ, with 6%, 26%, 38%, 26% and 6% on the layers from the bottom", "0.53 of the way from Γ to K, with 8%, 27%, 30%, 27% and 8% on the layers from the bottom"], "HSE06": ["Γ, with 6%, 26%, 38%, 26% and 6% on the layers from the bottom", "K, with 0%, 33%, 33%, 33% and 0% on the layers from the bottom"]}, "r²SCAN+rVV10_structure": {"cell_A": [[2.7463, -1.5856, 0.0], [2.7463, 1.5856, 0.0], [0.0, 0.0, 43.0]], "fractional_positions": {"S": "0.0000 0.0000 0.1740; 0.0000 0.0000 0.2465; 0.3333 0.3333 0.3190; 0.3333 0.3333 0.3915; 0.0000 0.0000 0.4637; 0.0000 0.0000 0.5363; 0.3333 0.3333 0.6085; 0.3333 0.3333 0.6810; 0.0000 0.0000 0.7535; 0.0000 0.0000 0.8260", "Mo": "0.3333 0.3333 0.2103; 0.0000 0.0000 0.3552; 0.3333 0.3333 0.5000; 0.0000 0.0000 0.6448; 0.3333 0.3333 0.7897"}}, "run_times": ["r²SCAN+rVV10 relaxation in VASP, 3 runs (3 atoms): 91 to 119 s each on 8 vCPUs (AMD EPYC).", "r²SCAN+rVV10 relaxation in VASP (15 atoms): 754 s on 16 vCPUs (AMD EPYC).", "r²SCAN+rVV10 single point and bands in VASP (15 atoms): 400 s on 32 vCPUs (AMD EPYC).", "rev-vdW-DF2 relaxation in VASP, 3 runs (3 to 15 atoms): 71 to 580 s each on 8 vCPUs (AMD EPYC).", "rev-vdW-DF2 single point and bands in VASP (15 atoms): 225 s on 16 vCPUs (Intel Xeon).", "rev-vdW-DF2 single point and bands with spin–orbit coupling in VASP (15 atoms): 1,077 s on 32 vCPUs (Intel Xeon).", "optB86b-vdW relaxation in VASP, 3 runs (3 to 15 atoms): 59 to 560 s each on 8 vCPUs (AMD EPYC).", "optB86b-vdW single point and bands in VASP (15 atoms): 310 s on 16 vCPUs (AMD EPYC).", "LDA relaxation in VASP, 3 runs (3 to 15 atoms): 29 to 432 s each on 8 vCPUs (AMD EPYC).", "LDA single point and bands in VASP (15 atoms): 144 s on 16 vCPUs (Intel Xeon).", "r²SCAN+rVV10 single points with spin in VASP (15 atoms): 1,244 s on 16 vCPUs (Intel Xeon).", "r²SCAN+rVV10 single points of the layers, together and alone, in VASP (15 atoms): 520 s on 16 vCPUs (AMD EPYC).", "HSE06-D3(BJ) single point in VASP (15 atoms): 1,039 s on 32 vCPUs (Intel Xeon)."]}